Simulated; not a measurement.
{"formula": "YVSe4", "space_group": "P-1", "property": "lattice thermal conductivity", "of": {"temperature_K": 300}, "method": {"name": "the phonons' Boltzmann equation with three-phonon, four-phonon and isotope scattering, and wave-like tunnelling between branches, on forces from r²SCAN+rVV10", "program": "The DFT code, phono3py 4.13 and FourPhonon 1.3, with our own scripts for the force constants", "known_error": "In our test of r²SCAN+rVV10 near 300 K on 14 crystals of layers or chains, and none of molecules, it was typically a factor of 1.4 from the measured value, and mostly too high."}, "notes": ["The crystal is taken as perfectly ordered, and any mixing of its elements on one kind of site, as in a solid solution, would usually lower the conductivity, and greatly if their masses differ widely.", "The conductivity is a mean over directions, for the perfect lattice as it is at 0 K, whether or not that survives to this temperature.", "The force constants were fitted to the forces in 142 randomly displaced supercells, with Born charges found by perturbation theory with r²SCAN.", "Across weak bonds the value is the least sure: in three layered crystals, other random supercells moved it by 11 to 24%, and the ratio of the best direction to the worst by up to 37%.", "The strongest bonds set the cubic forces' share, which says little of a loosely held atom.", "The carriers' medians are weighted by the heat that each mode carries, and that of the free path needn't be the product of the other two. These medians follow whichever modes still carry the heat, so more scattering can raise them.", "The carriers' speed along a direction is only its part that way, and the figures that name no direction are of the mean.", "Branches are counted from the lowest at each wavevector.", "The phonons' mesh has 729 wavevectors, and a listed mode's share of the heat is that of all its equivalent wavevectors together. The modes nearest Γ also stand for the longer waves that the mesh misses, so their shares, and those of the lowest frequencies, depend on the mesh.", "Tunnelling between branches is in the conductivity, and is left out of the shares of the heat and of the medians.", "An element's sites are numbered in the order in which the structure lists them.", "Wavevectors q are in the reciprocal axes of the conventional cell.", "The remaining notes are on the crystal's structure and ground state.", "The gap in r²SCAN+rVV10 is typically 20 to 30% too narrow, by our tests."], "structure": {"cell": {"a": 6.688, "b": 6.987, "c": 7.163, "alpha": 85.69, "beta": 90.3, "gamma": 81.68}, "sites": [["Y", "2i", 0.2033, 0.1986, 0.0611], ["V", "2i", 0.2982, 0.7641, 0.8056], ["Se", "2i", 0.0749, 0.038, 0.7288], ["Se", "2i", 0.1039, 0.5242, 0.7706], ["Se", "2i", 0.4006, 0.7784, 0.1067], ["Se", "2i", 0.4362, 0.2524, 0.3828]], "relaxed_in": "r²SCAN+rVV10", "starting_structure": "a calculated one from the Open Quantum Materials Database"}, "values": {"conductivity_W_per_m_K": 1.6, "conductivity_by_axis_W_per_m_K": {"a": 2.2, "b": 1.7, "c": 0.74}, "principal_conductivities_W_per_m_K": [0.73, 1.6, 2.3], "isotopically_pure_conductivity_W_per_m_K": 1.6, "conductivity_in_100_nm_grains_W_per_m_K": 1.1, "conductivity_by_axis_within_one_100_nm_grain_W_per_m_K": {"a": 1.6, "b": 1.2, "c": 0.47}, "frequency_below_which_heat_is_carried_in_100_nm_grains_cm-1": {"50%": 30, "90%": 93}, "percent_of_heat_by_the_lowest_three_branches_in_100_nm_grains": 75, "lattice_thermal_diffusivity_mm2_per_s": 1.1, "isochoric_heat_capacity_MJ_per_m3_K": 1.4, "heat_carriers": {"median_free_path_nm": 34, "median_speed_km_per_s": 1.5, "median_lifetime_ps": 21, "percent_of_heat_capacity_that_carries_half_the_heat": 0.93}, "heat_carriers_along_the_best_direction": {"median_speed_km_per_s": 1.3, "median_lifetime_ps": 20, "percent_of_heat_capacity_that_carries_half_the_heat": 0.65}, "heat_carriers_along_the_worst_direction": {"median_speed_km_per_s": 1.0, "median_lifetime_ps": 30, "percent_of_heat_capacity_that_carries_half_the_heat": 0.24}, "frequency_below_which_heat_is_carried_cm-1": {"50%": 25, "90%": 76}, "percent_of_heat_by_frequency_cm-1": {"0 to 20": 37, "20 to 40": 41, "40 to 60": 8, "60 to 80": 4, "80 to 100": 4, "100 to 120": 2, "over 120": 3}, "percent_of_heat_by_branch": {"1": 27, "2": 29, "3": 27, "4": 2, "5": 2, "6": 2, "7 to 36": 12}, "modes_that_carry_the_most_heat": [{"branch": 3, "at": "q = (1/9, 0, 0)", "equivalent_wavevectors": 2, "frequency_cm-1": 20, "speed_km_per_s": 3.4, "lifetime_ps": 59, "percent_of_heat": 3.1}, {"branch": 3, "at": "q = (0, 1/9, 0)", "equivalent_wavevectors": 2, "frequency_cm-1": 17, "speed_km_per_s": 2.9, "lifetime_ps": 54, "percent_of_heat": 2.0}, {"branch": 3, "at": "q = (1/9, 0, −1/9)", "equivalent_wavevectors": 2, "frequency_cm-1": 22, "speed_km_per_s": 3.2, "lifetime_ps": 41, "percent_of_heat": 1.6}, {"branch": 2, "at": "q = (0, 1/9, 0)", "equivalent_wavevectors": 2, "frequency_cm-1": 9, "speed_km_per_s": 1.7, "lifetime_ps": 120, "percent_of_heat": 1.5}, {"branch": 3, "at": "q = (0, 0, 1/9)", "equivalent_wavevectors": 2, "frequency_cm-1": 13, "speed_km_per_s": 2.5, "lifetime_ps": 56, "percent_of_heat": 1.4}, {"branch": 1, "at": "q = (0, 0, 1/9)", "equivalent_wavevectors": 2, "frequency_cm-1": 5, "speed_km_per_s": 1.4, "lifetime_ps": 150, "percent_of_heat": 1.3}, {"branch": 3, "at": "q = (1/9, 0, 1/9)", "equivalent_wavevectors": 2, "frequency_cm-1": 21, "speed_km_per_s": 2.7, "lifetime_ps": 44, "percent_of_heat": 1.2}, {"branch": 2, "at": "q = (1/9, 1/9, 0)", "equivalent_wavevectors": 2, "frequency_cm-1": 15, "speed_km_per_s": 2.1, "lifetime_ps": 62, "percent_of_heat": 1.1}], "heat_capacity_weighted_anharmonic_linewidth_percent_of_frequency": 2.1, "cubic_forces_at_classical_thermal_displacements_percent_of_harmonic": 18, "four_phonon_percent_of_heat_carrying_phonons_scattering": 9, "tunnelling_percent_of_conductivity": 6}, "ground_state": {"method": "r²SCAN+rVV10", "program": "dft", "energy_above_hull_meV_per_atom": 119, "magnetic_order": "none"}, "notes_on_the_results": {"notes": ["The direction of the lowest principal value lies 4° from the normal to a and b.", "The conductivity would be 11% higher without four-phonon scattering, and 1% lower in the relaxation-time approximation.", "Our own correction for the longest sound waves, which phono3py's mesh samples poorly, gives 12% of the conductivity.", "The grains' walls are taken to scatter every phonon. The conductivity in grains includes 0.09 W/(m K) of tunnelling, which was calculated again with the walls' scattering added to the modes' widths. The values by axis within one grain include tunnelling.", "Tunnelling isn't calculated again for the mean values without four-phonon scattering and with one isotope of each element, but is held at 0.09 W/(m K).", "By the fitted force constants, the lowest optical mode at Γ is 55 cm⁻¹, with 92% of its kinetic energy on Se (67% on Se4 and 12% on Se1); and the lowest mode of the waves that double the cell, at q = (0, 0, 1/2), is 16 cm⁻¹, with 67% of its kinetic energy on Se (19% on Se2 and 18% on Se3), 22% on Y and 11% on V. Under 40 cm⁻¹ the fit can be off by tens of cm⁻¹, and can hide a weak instability. A mode can be low because its atoms are heavy, so these shares needn't show which atom is held most loosely.", "A separate calculation of its harmonic spectrum, by frozen waves, found no imaginary mode at its own wavevectors."]}, "run_times": {"this_property": ["Drawing of randomly displaced supercells: 2 s on 4 vCPUs (AMD EPYC).", "r²SCAN+rVV10 single point, 146 runs: from 8 s (36 atoms, 6 k-points) to 52 s (60 atoms, 12 k-points) on 16 vCPUs (Intel Xeon), summing to 53 min.", "r²SCAN DFPT permittivity and Born charges with their ground state (12 atoms, 90 k-points, further k-points of its own for the field's response): 49 s on 16 vCPUs (Intel Xeon).", "phono3py and FourPhonon, phonon Boltzmann transport with three-phonon scattering and randomly sampled four-phonon processes, after a fit of force constants to given forces (12 atoms, 729 three-phonon q-points): 9.6 min on 16 vCPUs (AMD EPYC).", "Together these used 17 vCPU-hours."]}}